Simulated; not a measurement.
{"formula": "EuS", "space_group": "Fm-3m", "property": "the elastic constants, and the bulk, shear and Young's moduli", "method": {"name": "small strains, starting from the crystal as relaxed in RPBE", "program": "our DFT code", "run_in": "RPBE", "as_run": ["Our DFT code strained the relaxed crystal, in RPBE."], "in_general": "The cell is strained slightly along each independent direction, its atoms are relaxed, and the elastic constants are read from the stresses, in the ground state's own method and magnetic order. The moduli are Hill's means for a dense polycrystal at 0 K. They say how a perfect crystal gives at first, and nothing of when it yields or breaks. Our DFT code, VASP or ABINIT gives the forces and stresses, and our own scripts fit the constants to them. Outside our DFT code they also relax the atoms, and they correct VASP's stress for its cutoff.", "caveats": ["The ground state's runs didn't search the filling of the open d or f shell, so a state of lower energy, perhaps with a gap, may have been missed."]}, "notes": ["Our DFT code strained the relaxed crystal, in RPBE."], "structure": {"cell": {"a": 5.949}, "sites": [["Eu", "4a", 0, 0, 0], ["S", "4b", 0.5, 0.5, 0.5]], "relaxed_in": "RPBE", "starting_structure": "a measured one from the Crystallography Open Database"}, "values": {"bulk_modulus_in_GPa": 45, "shear_modulus_in_GPa": 35, "Young's_modulus_in_GPa": 84}, "notes_on_the_results": {"notes": ["Elastic constants in GPa (atoms relaxed under strains of about 2%): C₁₁ = 112, C₁₂ = 11.6, C₄₄ = 27.6.", "A polycrystal, by Hill's mean: bulk modulus 45.1 GPa, shear modulus 35.2 GPa, Young's modulus 83.8 GPa, Poisson's ratio 0.19."]}, "run_times": {"this_calculation": ["Our DFT code, RPBE relaxation in a fixed cell for the elastic constants, 2 runs (2 atoms, 20×20×20 k-mesh, spin-polarised, 1 step): 16 to 58 s each on 16 vCPUs (Intel Xeon).", "Our DFT code, RPBE relaxation in a fixed cell for the elastic constants (2 atoms, 20×20×20 k-mesh, spin-polarised, 1 step): 32 s on 4 vCPUs (Intel Xeon).", "Together these used 22 vCPU-minutes."]}}